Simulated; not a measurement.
{"formula": "TaBe", "space_group": "Cmcm", "property": "orbital make-up of the electronic states", "method": {"name": "r²SCAN, with Löwdin's projections of the states", "program": "our DFT code", "known_error": "In our tests on 61 crystals, our DFT code and VASP agreed within 0.05 eV on a centre and 1 point on a share nine times in ten, but another choice of orbitals often changes a share by 10 to 60% of itself, and typically moves a centre by 0.1 eV, or by 0.3 for an early metal's d and 0.7 for a metal's p."}, "notes": ["Our DFT code projects the states on free atoms' orbitals, made orthogonal by Löwdin's method, and our own script averages over energy, so counts and shares are approximate.", "A shell's centre is the mean energy of the middle 80% of its filled states, over all its element's atoms, and its marks are the means around their 10% and 90% points. Its count includes its share of the bonds, so a formally empty shell has one too.", "Energies are from the Fermi level, and states are counted down to −17 eV. A shell may have gaps between its marks, so its centre is a mean and needn't be a level. Weight in a distant band can pull a mark far out, and the centre too.", "Densities of states are of both spins, and are converged to about 5%, except beside narrow peaks and in dips. Those at the Fermi level are averaged over about 0.1 eV, so beside a steep edge they take in its tail.", "The rest of the states lies in shells that aren't named, such as most elements' outer s, or in no orbital, as between the atoms. Most metals' empty p shells aren't projected on, so their neighbours' counts and shares take in part of that weight.", "These states are calculated without spin–orbit coupling, which would split Ta 5d."], "structure": {"cell": {"a": 3.392, "b": 9.154, "c": 3.36}, "sites": [["Ta", "4c", 0, 0.1492, 0.25], ["Be", "4c", 0, 0.4334, 0.25]], "relaxed_in": "r²SCAN", "starting_structure": "a calculated one, made by putting other elements into a structure from the Materials Project or the Crystallography Open Database and relaxing it with the learned potential PET-OMat"}, "values": {"filled_shells": {"Ta 5d": {"electrons_per_atom": 3.8, "centre_eV": -1.61, "lower_mark_eV": -4.2, "upper_mark_eV": -0.3}}, "states_at_the_fermi_level_per_eV_per_atom": 0.6, "mean_states_per_eV_per_atom_in_ranges_from_the_fermi_level": {"−1.5 to 0 eV": 1.05, "−0.3 to 0 eV": 0.72, "0 to 0.3 eV": 0.5, "0 to 1.5 eV": 0.32}, "shares_at_the_fermi_level_percent": {"Ta 5d": 75, "the rest": 25}, "states_at_the_fermi_level_per_eV_per_atom_of_its_element": {"Ta 5d": 0.91}}, "ground_state": {"method": "r²SCAN", "program": "our DFT code", "energy_above_hull_meV_per_atom": 13, "magnetic_order": "none"}, "notes_on_the_results": {"notes": ["Within 1.5 eV of the Fermi level the density of states, per eV and atom and averaged over about 0.1 eV, is highest (1.47) at −0.70 eV. It stays above half of that from −1.38 to −0.18 eV. Within 1.5 eV of the Fermi level it is lowest (0.14) at +1.35 eV."]}, "run_times": {"this_property": ["Our DFT code, r²SCAN single point with density of states (4 atoms, 11×11×11 k-mesh, 8,820-point k-mesh for the density of states): 10 s on 16 vCPUs (Intel Xeon)."]}}